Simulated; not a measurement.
{"formula": "Sc2Se2S", "space_group": "C2/m", "property": "vacancy", "of": {"defect": "S vacancy", "charge": 0}, "method": {"name": "r²SCAN supercell, relaxed in a fixed cell", "program": "dft", "known_error": "In 25 pure metals the vacancy's energy was 0.3 eV from the measured one on average and up to 1.1 eV off, and five vacancies other than O's in compounds with a gap were 0.2 to 1.1 eV too low; no alloy or metallic compound was checked, and of magnetic compounds only two oxides, whose O vacancies were 0.3 and 0.9 eV too high."}, "notes": ["It is in a supercell of 60 atoms that repeats every 11.5 Å.", "In the compound the chemical potential of S is at most its element's, and wherever it is lower, the vacancy costs less by as much.", "This functional tends to spread electrons that may really be localised, with a distortion and a deep level, and no starting structure was made to localise a single one.", "Only the neutral defect was calculated, though in a crystal with a gap a charged one may cost less."], "caution": "Some of these results are doubtful; see the notes after them.", "values": {"formation_energy_with_its_atom_put_in_its_element_eV": 3.59, "the_same_with_no_atom_moved_eV": 4.49, "element_as": "orthorhombic S₈ (space group Fddd)", "change_of_net_moment_muB": 0.0}, "structure": {"cell": {"a": 6.524, "b": 11.458, "c": 6.487, "beta": 107.19}, "sites": [["Sc", "2a", 0, 0, 0], ["Sc", "2d", 0, 0.5, 0.5], ["Sc", "4g", 0, 0.3376, 0], ["Se", "8j", 0.2422, 0.164, 0.252], ["S", "4i", 0.2746, 0, 0.7685]], "relaxed_in": "r²SCAN", "starting_structure": "a calculated one, made by putting other elements into a structure from the Materials Project or the Crystallography Open Database and relaxing it with the learned potential PET-OMat"}, "ground_state": {"method": "r²SCAN", "program": "dft", "energy_above_hull_meV_per_atom": 8, "magnetic_order": "none"}, "notes_on_the_results": {"notes": ["Relaxing moves the nearest atoms: 4 Sc by 0.35 Å outwards on average.", "The crystal's gap in r²SCAN is 1.01 eV, and the vacancy leaves 2.0 electrons in the conduction band or near it. Electrons or holes crowd the band of so small a cell, and an estimate of that, 0.46 eV, has been taken off the energy. Even so, the vacancy's energy can lie 0.5 eV from a lone one's.", "A learned potential (PET-OMat) gave DFT its first guess, and found no other low minimum by pushing the atoms around this vacancy. From the undistorted crystal, DFT reached the same energy.", "The remaining notes are on the crystal's structure and ground state.", "At its size, the gap in r²SCAN is typically 20 to 40% too narrow, by our tests, and can be under half the real one."]}, "run_times": {"this_property": ["The learned potential PET-OMat, relaxations of a supercell with a vacancy (59 atoms, 1 defect position): 27 s on 16 vCPUs (AMD EPYC).", "r²SCAN relaxation in a fixed cell, 3 runs (6 k-points): from 30 s (59 atoms, 5 steps) to 93 s (59 atoms, 9 steps) on 16 vCPUs (Intel Xeon), summing to 2.8 min.", "r²SCAN single point, 6 runs (59 atoms): from 29 s (6 k-points) to 79 s (6 k-points, spin-polarised) on 16 vCPUs (Intel Xeon), summing to 5.5 min.", "r²SCAN single point, 2 runs (10 atoms): 9 s (36 k-points) and 31 s (90 k-points) on 4 vCPUs (Intel Xeon).", "Together these used 2.4 vCPU-hours.", "Its runs, timed or not, include those on the perfect crystal, but not any shared ones behind its element's energy."]}}